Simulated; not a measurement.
{"formula": "CaPbTi2O6", "space_group": "Amm2", "property": "effective masses", "method": {"name": "r²SCAN without spin–orbit coupling or phonons, as the bare bands' conductivity masses, averaged over each edge's carriers at 300 K", "program": "The DFT code and BoltzTraP2 26.3.1", "known_error": "In our tests against HSE06 with spin–orbit coupling, r²SCAN's mean masses were 8% off for the electrons of 12 semiconductors and 13% off for the holes of nine, which were mostly too light."}, "notes": ["A carrier's mass is the harmonic mean over directions.", "The distance to the next band is the least at one k-point, among the states within 0.1 eV of the edge.", "Spin–orbit coupling on its heavy atoms can change the masses markedly.", "Values are capped at 50 mₑ. A heavier mass is only rough, and the interpolation's noise can make it far too light.", "Coordinates of k are in the reciprocal axes of the conventional cell.", "The remaining notes are on the crystal's structure and ground state.", "The gap in r²SCAN is typically 20 to 30% too narrow, by our tests."], "caution": "Some of these results are doubtful; see the notes after them.", "values": {"electron_mass_mₑ": 1.1, "electron_masses_by_direction_mₑ": {"along a": 0.72, "along b": 0.73, "along c": "over 50"}, "electron_density_of_states_mass_mₑ": 3.2, "effective_density_of_conduction_states_at_300_K_per_cm3": 1.5e+20, "conduction_bottom_at": "zone-boundary point k = (0, 0, 1)", "distance_to_the_next_conduction_band_eV": 1.12, "hole_mass_mₑ": 1.2, "hole_masses_by_direction_mₑ": {"along a": 1.2, "along c": 1.2, "along b": 1.5}, "hole_density_of_states_mass_mₑ": 2.9, "effective_density_of_valence_states_at_300_K_per_cm3": 1.2e+20, "valence_top_at": "near k = (0, 0.82, 0)", "distance_to_the_next_valence_band_eV": 0.69}, "structure": {"cell": {"a": 3.752, "b": 7.552, "c": 8.99}, "sites": [["Ca", "2a", 0, 0, 0], ["Pb", "2a", 0, 0, 0.477], ["Ti", "4e", 0.5, 0.2453, 0.7131], ["O", "2b", 0.5, 0, 0.1842], ["O", "2b", 0.5, 0, 0.6359], ["O", "4d", 0, 0.2459, 0.6549], ["O", "4e", 0.5, 0.204, 0.9052]], "relaxed_in": "r²SCAN", "starting_structure": "a calculated one from the Materials Project"}, "ground_state": {"method": "r²SCAN", "program": "dft", "energy_above_hull_meV_per_atom": 13, "magnetic_order": "none"}, "notes_on_the_results": {"notes": ["Electrons, whose edge lies at the zone-boundary point k = (0, 0, 1): 0.72 mₑ along a, 0.73 along b and 920 along c, with a harmonic mean of 1.08. Their density-of-states mass, with all bands and valleys, is 3.24 mₑ. At the edge's own wavevector, the next band lies 1.37 eV higher. Among the states within 0.1 eV of the edge, that vertical distance falls to about 1.12 eV.", "HSE06 puts the valence top at zone-boundary point k = (0, 0, 1), so the holes' masses may differ from these."]}, "run_times": {"this_property": ["r²SCAN single point with band energies, 3 runs (10 atoms, 72 k-points): from 4 s (bands at 2 k-points) to 9 s (bands at 74 k-points) on 4 vCPUs (AMD EPYC), summing to 19 s.", "r²SCAN single point with band energies, 4 runs (10 atoms, 72 k-points): from 7 s (bands at 256 k-points) to 10 s (bands at 276 k-points) on 16 vCPUs, summing to 32 s.", "BoltzTraP2, band interpolation and Boltzmann transport (10 atoms, 2 bands, 601 irreducible k-points): 32 s on 4 vCPUs (Intel Xeon).", "Together these used 12 vCPU-minutes."]}}